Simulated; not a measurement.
{"formula": "Tb3Fe5O12", "space_group": "Ia-3d", "property": "the elastic constants, and the bulk, shear and Young's moduli", "method": {"name": "small strains, starting from the crystal as relaxed in PBEsol", "program": "our DFT code", "run_in": "PBEsol", "as_run": ["Our DFT code strained the relaxed crystal, in PBEsol."], "in_general": "The cell is strained slightly along each independent direction, its atoms are relaxed, and the elastic constants are read from the stresses, in the ground state's own method and magnetic order. The moduli are Hill's means for a dense polycrystal at 0 K. They say how a perfect crystal gives at first, and nothing of when it yields or breaks. Our DFT code, VASP or ABINIT gives the forces and stresses, and our own scripts fit the constants to them. Outside our DFT code they also relax the atoms, and they correct VASP's stress for its cutoff.", "caveats": ["Our PAW files hold the 4f electrons of Tb in the core, as those of a trivalent ion, so its 4f moments and levels are left out unless a method treats that shell by name."]}, "notes": ["Our DFT code strained the relaxed crystal, in PBEsol."], "structure": {"cell": {"a": 12.268}, "sites": [["Tb", "24c", 0.125, 0, 0.25], ["Fe", "16a", 0, 0, 0], ["Fe", "24d", 0.375, 0, 0.25], ["O", "96h", 0.028, 0.0566, 0.6497]], "relaxed_in": "PBEsol", "starting_structure": "a measured one from the Crystallography Open Database"}, "values": {"bulk_modulus_in_GPa": 163, "shear_modulus_in_GPa": 70, "Young's_modulus_in_GPa": 183}, "notes_on_the_results": {"notes": ["Elastic constants in GPa (atoms relaxed under strains of about 1%): C₁₁ = 258, C₁₂ = 115, C₄₄ = 68.6.", "A polycrystal, by Hill's mean: bulk modulus 163 GPa, shear modulus 69.7 GPa, Young's modulus 183 GPa, Poisson's ratio 0.31."]}, "run_times": {"this_calculation": ["Our DFT code, PBEsol relaxation in a fixed cell for the elastic constants, 2 runs (80 atoms, 7×7×7 k-mesh, spin-polarised): 27 min (6 steps) and 34 min (5 steps) on 32 vCPUs (AMD EPYC).", "Our DFT code, PBEsol relaxation in a fixed cell for the elastic constants (80 atoms, 7×7×7 k-mesh, spin-polarised, 1 step): 3.2 min on 16 vCPUs (Intel Xeon).", "Together these used 34 vCPU-hours."]}}